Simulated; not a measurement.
{"material": "amorphous SiO₂/largely crystalline HfO₂ with an oxide layer of 75% Y and 25% Ta", "family": "dipole layers between amorphous silica and largely crystalline hafnia", "design": {"dopant": "Y", "codopant": "Ta", "share": 25}, "added_cations_1e14_per_cm2": {"Ta": 1.81, "Y": 5.44}, "method": "Learned potentials made this structure. NEP89 quenched the two films, and PET-MAD relaxed them, and then, with every mass set to 25 u, melted the middle of the stack at 5000 K, held it at 3200 K for 4.5 ps, cooled it to 1400 K in 9 ps and then to 100 K, and relaxed it. r²SCAN at 500 eV (PAW, Γ point, dipole correction) then relaxed it for up to 12 steps, towards 0.12 eV/Å. Atoms tagged 0 stayed where the potentials put them, and those tagged 2 moved as one body. The undoped stacks' and crystalline oxides' values were calculated beforehand in the DFT code, with the same PAW files. A threshold shift is the vacuum step of a blank, which is the same stack with a layer of HfO₂, less this stack's.", "check_against_measurements": "This method missed its check: for six elements, differences between mean shifts were 0.32 V off, where 0.25 was allowed and predicting no change gives 0.44. That supports a large change's direction, and not its size. The other quantities are unchecked. Measured with Y alone, in other stacks: −0.14 V for 0.1 nm of its oxide, and −0.22 V for 0.7 nm (Zheng et al., IEEE Transactions on Electron Devices, 2022).", "limits": "There is no silicon channel, gate metal or fixed charge, and the layer was put at the interface by hand. The potentials have no explicit long-range electrostatics. PET-MAD's energies favour large dipoles more than r²SCAN's do, so it probably exaggerates differences between layers. The slab's free faces can set its gap. The melt's height is fixed by an assumed volume for each oxide, which the added thickness mostly repeats.", "note": "This is one small glass. Its step scatters from glass to glass by 0.6 to 1.2 V, depending on the layer, so only the mean of many is a prediction. A state's shares are as the DFT code divides it among the atoms, and another division would give other shares.", "zero_of_the_shifts": "The blank only adds HfO₂ to HfO₂, which should shift nothing, yet its vacuum step lies 0.26 ± 0.05 V from that of the stack with no layer, for an unknown cause. So the zero of these shifts is unsure by about that much, and those from the blank were mostly more negative than the measured ones. This layer's mean shift is negative from the blank and positive from the stack with no layer, so the calculation doesn't show which way it moves a threshold.", "threshold_shift_of_all_cells_V": {"mean": -0.205, "standard_error": 0.072, "cells": 128, "mean_from_the_stack_with_no_layer": 0.06}, "r2SCAN": {"vacuum_step_hafnia_less_silica_eV": -1.886, "slab_gap_eV": 4.212, "highest_filled_state_shares": {"Si": 0.02, "O": 0.95, "Hf": 0.01, "Y": 0.01, "Ta": 0.0}, "lowest_empty_state_shares": {"Si": 0.0, "O": 0.4, "Hf": 0.6, "Y": 0.0, "Ta": 0.0}, "threshold_shift_V": 0.513, "largest_force_left_eV_per_angstrom": 0.798, "dopants": {"Ta": {"effective_coordination_number": 4.53, "oxygen_bond_angstrom": 1.9, "share_of_its_oxygens_on_Si": 0.3, "share_of_its_oxygens_on_Hf": 0.5}, "Y": {"effective_coordination_number": 5.48, "oxygen_bond_angstrom": 2.277, "share_of_its_oxygens_on_Si": 0.5, "share_of_its_oxygens_on_Hf": 0.59}}, "Si_O_Si_bridges": 41, "oxygens_on_one_Si": 15, "O_O_bonds": 0}, "structure_from_the_learned_potentials": {"cell_angstrom": [10.5, 10.5, 29.0], "elements": "Si Si Si O Si O Si O O O O Si Si Si Si O O Si O Si Si O O Si O Si O O Si O O Si O Si O Si Si O Si Si Si O O O O O O O O Si O O O O Si O O O O O O O O O O O O O O O O O O Hf Hf O O O O O O O O O Hf O O O O O O O O Hf O O O Hf O Hf O O Hf O Hf Hf Hf O O O Hf O O Hf Hf O O Hf O O Hf Hf O O O Hf Hf O O Hf Hf O Hf O O O O Hf Hf O O Hf O O O Y Y O O O O O O Ta Y Y O O O O O Ta Y Y O O", "tags": "1011110001110111010111011010011010000100011100000101010010010000010101112111121121112221222121112212112211222222221122221121211112112121121212211111111111111111111111", "positions_angstrom": [[3.062, 7.331, 11.34], [4.583, 10.281, 6.175], [5.625, 6.112, 10.953], [9.914, 10.485, 12.026], [4.687, 9.492, 16.108], [5.034, 4.806, 10.222], [7.96, 3.932, 8.56], [3.571, 0.845, 5.417], [2.392, 4.998, 7.679], [10.243, 2.235, 13.47], [5.933, 7.04, 9.674], [5.064, 6.36, 16.927], [2.43, 1.911, 5.934], [4.762, 2.204, 13.131], [4.426, 3.331, 10.376], [3.283, 0.652, 10.056], [4.439, 0.126, 7.778], [0.647, 5.864, 12.88], [9.932, 1.533, 7.433], [8.687, 5.059, 11.271], [9.038, 9.909, 10.786], [4.36, 8.388, 20.1], [4.771, 2.489, 8.955], [3.33, 0.062, 11.582], [2.856, 3.362, 10.716], [3.667, 1.329, 8.579], [3.036, 6.756, 9.824], [2.744, 3.464, 5.506], [8.448, 7.494, 6.732], [3.342, 2.711, 13.656], [2.015, 0.671, 12.385], [3.612, 7.319, 6.462], [1.45, 4.899, 13.931], [7.721, 10.218, 5.993], [0.664, 5.128, 5.813], [2.115, 6.365, 8.51], [6.062, 6.389, 8.2], [8.346, 4.29, 12.753], [2.249, 4.91, 6.054], [8.604, 1.15, 8.287], [9.87, 1.815, 5.829], [4.612, 0.53, 12.595], [10.047, 8.734, 10.241], [8.281, 3.934, 10.162], [9.361, 3.34, 5.492], [0.924, 1.578, 5.364], [7.606, 2.42, 8.102], [9.434, 7.773, 8.009], [8.337, 8.736, 5.691], [9.875, 7.321, 9.479], [4.711, 6.505, 7.34], [4.489, 6.76, 11.949], [7.852, 10.403, 7.606], [7.624, 9.425, 11.331], [9.651, 4.77, 6.235], [9.295, 4.494, 7.808], [0.666, 6.401, 9.193], [6.132, 10.405, 5.648], [3.072, 6.178, 5.406], [8.881, 6.422, 10.374], [4.128, 8.732, 5.876], [7.008, 7.414, 7.425], [8.808, 6.131, 5.901], [6.715, 4.896, 8.19], [2.352, 7.602, 7.471], [3.328, 9.772, 15.362], [8.712, 0.802, 5.25], [3.204, 8.954, 11.492], [2.51, 1.845, 7.561], [8.977, 0.69, 9.77], [6.963, 5.861, 11.828], [1.756, 6.826, 12.159], [8.61, 1.523, 23.677], [0.59, 2.673, 18.673], [3.614, 10.226, 19.524], [2.442, 1.336, 18.802], [0.118, 1.038, 17.709], [8.579, 3.274, 21.722], [9.823, 1.61, 20.092], [9.144, 10.054, 14.507], [0.925, 8.509, 23.75], [1.456, 6.466, 19.425], [8.916, 6.652, 18.637], [7.218, 1.434, 19.655], [4.734, 5.012, 22.207], [8.613, 8.516, 23.686], [8.577, 10.263, 21.73], [8.228, 10.246, 17.607], [5.854, 3.265, 21.91], [3.364, 1.516, 23.689], [8.582, 6.774, 21.721], [4.604, 1.412, 20.118], [0.609, 6.768, 21.921], [8.0, 3.225, 19.719], [5.242, 2.797, 11.698], [7.652, 1.453, 12.831], [3.365, 8.507, 23.677], [7.323, 6.765, 23.303], [4.465, 9.976, 17.682], [9.989, 5.02, 22.208], [4.28, 4.958, 20.021], [10.438, 4.903, 11.723], [7.318, 3.269, 23.303], [3.33, 6.745, 21.729], [7.397, 6.754, 19.888], [0.323, 7.797, 18.497], [9.99, 8.515, 22.22], [3.324, 10.268, 21.732], [3.325, 3.256, 21.723], [3.363, 5.003, 23.683], [9.99, 1.517, 22.215], [0.923, 1.518, 23.745], [0.92, 5.017, 23.741], [7.321, 10.267, 23.311], [9.64, 8.044, 14.951], [7.047, 4.882, 20.244], [0.602, 3.267, 21.924], [2.074, 10.263, 23.32], [6.174, 8.513, 23.734], [0.603, 10.264, 21.937], [3.881, 3.071, 19.181], [9.39, 0.593, 16.247], [6.168, 5.016, 23.732], [3.557, 6.119, 17.451], [8.61, 5.024, 23.674], [9.166, 5.079, 17.137], [3.35, 6.673, 19.541], [2.073, 8.973, 18.656], [4.924, 3.006, 17.519], [2.073, 6.759, 23.314], [8.435, 10.39, 19.636], [9.922, 8.793, 19.996], [4.733, 1.517, 22.212], [0.793, 0.801, 15.258], [6.171, 1.522, 23.736], [10.431, 8.977, 16.714], [7.176, 8.762, 19.499], [4.741, 8.511, 22.21], [6.39, 3.304, 16.208], [5.849, 10.266, 21.926], [7.621, 3.795, 17.759], [2.074, 3.263, 23.311], [5.855, 6.761, 21.912], [9.766, 4.148, 19.2], [0.394, 6.308, 16.791], [1.842, 4.842, 16.296], [6.979, 9.945, 13.3], [5.64, 5.277, 15.85], [5.101, 7.827, 16.182], [7.732, 8.056, 14.102], [2.225, 3.844, 18.345], [0.84, 8.795, 13.961], [8.039, 1.913, 15.63], [0.53, 0.032, 13.506], [7.336, 5.967, 14.085], [1.917, 10.379, 16.903], [6.118, 9.975, 15.56], [0.099, 3.622, 16.804], [8.351, 6.813, 16.146], [6.05, 6.641, 18.203], [8.126, 4.322, 15.293], [8.478, 2.704, 13.809], [1.646, 3.112, 12.45], [7.149, 8.449, 17.174], [5.827, 2.616, 14.324], [9.887, 6.541, 13.641]]}, "structure_after_r2SCAN": {"cell_angstrom": [10.5, 10.5, 29.0], "elements": "Si Si Si O Si O Si O O O O Si Si Si Si O O Si O Si Si O O Si O Si O O Si O O Si O Si O Si Si O Si Si Si O O O O O O O O Si O O O O Si O O O O O O O O O O O O O O O O O O Hf Hf O O O O O O O O O Hf O O O O O O O O Hf O O O Hf O Hf O O Hf O Hf Hf Hf O O O Hf O O Hf Hf O O Hf O O Hf Hf O O O Hf Hf O O Hf Hf O Hf O O O O Hf Hf O O Hf O O O Y Y O O O O O O Ta Y Y O O O O O Ta Y Y O O", "tags": "1011110001110111010111011010011010000100011100000101010010010000010101112111121121112221222121112212112211222222221122221121211112112121121212211111111111111111111111", "positions_angstrom": [[3.067, 7.244, 11.32], [4.583, 10.281, 6.175], [5.64, 6.094, 10.942], [9.949, 10.487, 11.956], [4.548, 9.048, 15.734], [5.056, 4.785, 10.224], [7.96, 3.932, 8.56], [3.571, 0.845, 5.417], [2.392, 4.998, 7.679], [10.256, 2.063, 13.515], [5.927, 7.039, 9.676], [5.04, 5.977, 16.598], [2.43, 1.911, 5.934], [4.588, 2.067, 13.035], [4.391, 3.339, 10.335], [3.246, 0.614, 10.001], [4.439, 0.126, 7.778], [0.623, 5.736, 12.764], [9.932, 1.533, 7.433], [8.686, 5.032, 11.208], [9.065, 9.865, 10.754], [4.575, 7.909, 19.796], [4.771, 2.489, 8.955], [3.283, -0.037, 11.482], [2.808, 3.385, 10.597], [3.667, 1.329, 8.579], [3.062, 6.692, 9.806], [2.744, 3.464, 5.506], [8.448, 7.494, 6.732], [3.182, 2.641, 13.579], [1.978, 0.604, 12.25], [3.612, 7.319, 6.462], [1.355, 4.684, 13.768], [7.721, 10.218, 5.993], [0.664, 5.128, 5.813], [2.115, 6.365, 8.51], [6.062, 6.389, 8.2], [8.38, 4.221, 12.662], [2.249, 4.91, 6.054], [8.604, 1.15, 8.287], [9.87, 1.815, 5.829], [4.517, 0.442, 12.497], [10.101, 8.707, 10.23], [8.278, 3.893, 10.139], [9.361, 3.34, 5.492], [0.924, 1.578, 5.364], [7.606, 2.42, 8.102], [9.434, 7.773, 8.009], [8.337, 8.736, 5.691], [9.882, 7.309, 9.463], [4.711, 6.505, 7.34], [4.502, 6.723, 11.945], [7.852, 10.403, 7.606], [7.697, 9.306, 11.343], [9.651, 4.77, 6.235], [9.295, 4.494, 7.808], [0.672, 6.393, 9.196], [6.132, 10.405, 5.648], [3.072, 6.178, 5.406], [8.878, 6.408, 10.344], [4.128, 8.732, 5.876], [7.008, 7.414, 7.425], [8.808, 6.131, 5.901], [6.715, 4.896, 8.19], [2.352, 7.602, 7.471], [3.15, 9.257, 15.051], [8.712, 0.802, 5.25], [3.133, 8.866, 11.418], [2.51, 1.845, 7.561], [8.987, 0.656, 9.757], [6.987, 5.821, 11.79], [1.781, 6.679, 12.125], [8.71, 1.017, 23.346], [0.633, 2.081, 18.454], [3.72, 9.708, 19.262], [2.439, 0.769, 18.639], [0.02, 0.324, 17.677], [8.68, 2.768, 21.392], [9.98, 1.075, 19.87], [9.267, 9.958, 14.382], [1.026, 8.003, 23.42], [1.578, 5.769, 19.186], [9.023, 6.043, 18.468], [7.482, 0.914, 19.12], [4.834, 4.505, 21.876], [8.714, 8.009, 23.356], [8.677, 9.756, 21.4], [8.433, 9.775, 17.009], [5.954, 2.758, 21.58], [3.464, 1.009, 23.358], [8.683, 6.267, 21.39], [4.72, 0.918, 19.776], [0.71, 6.261, 21.59], [8.007, 2.775, 19.431], [5.117, 2.757, 11.673], [7.652, 1.418, 12.522], [3.466, 8.0, 23.346], [7.424, 6.258, 22.972], [4.342, 9.463, 17.33], [10.09, 4.513, 21.877], [4.325, 4.464, 19.684], [10.437, 4.808, 11.58], [7.419, 2.763, 22.972], [3.431, 6.238, 21.398], [7.416, 6.334, 19.547], [0.426, 7.083, 18.292], [10.09, 8.008, 21.889], [3.425, 9.762, 21.401], [3.426, 2.749, 21.392], [3.464, 4.496, 23.352], [10.091, 1.01, 21.884], [1.023, 1.011, 23.414], [1.021, 4.511, 23.41], [7.422, 9.76, 22.98], [9.668, 7.893, 14.848], [7.057, 4.449, 19.92], [0.702, 2.76, 21.594], [2.175, 9.756, 22.99], [6.275, 8.006, 23.404], [0.704, 9.758, 21.606], [3.864, 2.582, 18.939], [9.514, 0.683, 16.01], [6.269, 4.509, 23.401], [3.558, 5.648, 17.121], [8.711, 4.517, 23.343], [9.175, 4.635, 16.908], [3.422, 6.228, 19.216], [2.234, 8.259, 18.531], [4.936, 2.579, 17.306], [2.174, 6.252, 22.983], [8.777, 9.918, 19.098], [10.067, 8.246, 19.689], [4.834, 1.01, 21.882], [0.936, 0.509, 15.221], [6.272, 1.016, 23.405], [10.772, 8.204, 16.541], [7.4, 8.335, 19.016], [4.842, 8.004, 21.879], [6.352, 2.95, 16.0], [5.949, 9.759, 21.596], [7.634, 3.373, 17.512], [2.174, 2.756, 22.981], [5.956, 6.255, 21.581], [9.816, 3.576, 18.958], [0.486, 5.505, 16.643], [1.91, 4.153, 15.936], [7.08, 9.93, 13.291], [5.68, 4.907, 15.554], [5.05, 7.41, 15.772], [7.687, 7.973, 14.242], [2.239, 3.219, 17.966], [0.812, 8.577, 13.734], [7.884, 1.605, 15.291], [0.591, -0.16, 13.419], [7.377, 5.829, 14.036], [1.878, 9.704, 16.761], [5.913, 9.716, 15.265], [-0.069, 2.796, 16.568], [8.478, 6.485, 16.009], [6.044, 6.276, 17.854], [8.16, 4.045, 15.118], [8.48, 2.572, 13.605], [1.529, 2.968, 12.205], [7.049, 8.204, 16.798], [5.686, 2.297, 14.193], [9.842, 6.421, 13.494]]}, "run_times": ["melt and quench of 2 cells with the learned potential PET-MAD, 64 runs (166 atoms): 3,038 to 5,411 s each on 4 vCPUs (AMD EPYC).", "r²SCAN relaxation, 128 runs (166 atoms): 117 to 782 s each on 16 vCPUs (AMD EPYC, Intel Xeon).", "HSE06 single point, 4 runs (166 atoms): 373 to 841 s each on 16 vCPUs (AMD EPYC, Intel Xeon)."]}